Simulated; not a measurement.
{"formula": "Bi2Ti2O7", "space_group": "C2/m", "property": "point defect", "of": {"defect": "F on O's site", "site": ["O", "8j", 0.2254, 0.3279, 0.7408]}, "method": {"name": "r²SCAN supercell at one k-point, searched from several starting structures in PBEsol, corrected for its size, and set against HSE06's band edges", "program": "VASP 6.6.1, with our DFT code for the band edges and the permittivity, and pydefect 0.10.1 for the correction", "known_error": "Twenty donors' levels were 0.15 eV from measured ones on average, but the seven deeper than 0.1 eV were 0.4 off and the worst 1.4; formation energies were 0.5 eV off for Schottky and Frenkel pairs, nearly all in halides, and a like calculation of neutral oxygen vacancies was 0.8 eV off."}, "notes": ["The band edges are HSE06's, by our DFT code, 3.9 eV apart. Aligned by the mean electrostatic potential, HSE06's valence-band top lies 0.40 eV below r²SCAN's, and its conduction-band bottom 0.36 eV above r²SCAN's, whose gap is 3.10 eV with the supercell's settings. These values leave out spin–orbit coupling, which narrows the ground state's gap by 0.32 eV. Unless it is said below, a deep level stays put while those edges move, so its depth changes by that edge's shift.", "Only the nearest neighbours are listed, so longer bonds may be left out.", "The remaining notes are on the crystal's structure and ground state.", "With spin–orbit coupling a gap in r²SCAN is usually too narrow, so it needn't be nearer the real one than the gap without."], "caution": "Some of these results are doubtful; see the notes after them.", "structure": {"cell": {"a": 7.598, "b": 8.203, "c": 5.18, "beta": 96.2}, "sites": [["Bi", "4g", 0, 0.2845, 0], ["Ti", "4i", 0.2391, 0, 0.4594], ["O", "2c", 0, 0, 0.5], ["O", "4i", 0.3922, 0, 0.7719], ["O", "8j", 0.2254, 0.3279, 0.7408]], "relaxed_in": "r²SCAN", "starting_structure": "a calculated one from the Alexandria database"}, "values": {"stable_charges": null, "transition_levels": null, "formation_energy_with_fermi_level_at_valence_band_top_eV": null, "formation_energy_with_fermi_level_in_mid_gap_eV": null}, "ground_state": {"method": "r²SCAN", "program": "our DFT code", "energy_above_hull_meV_per_atom": 47, "magnetic_order": "none"}, "notes_on_the_results": {"notes": ["Charges from +1 to −3 were calculated, in a supercell of 66 atoms whose images lie 9.7 Å apart. There, at one mean-value k-point, away from Γ, VASP relaxed 19 defect structures with PBEsol, and then, with r²SCAN, the best at each charge that the defect held. A relaxation stops, often at its first step in the second functional, once it is predicted to gain under 4 meV more in the first or 8 meV in the second, and that gain is counted. One that runs out of steps may have up to 50 meV left. The size correction (after Kumagai and Oba) uses a static permittivity of 14 to 42 by axis. Of three sites it is on the one that is lowest at a charge of +1, by 0.63 and 0.89 eV in PBEsol. Its other charges were started only there, and on another site its levels may differ.", "The defect's levels aren't settled, since at a charge of −3 the whole cell rearranged. Started from the same rearrangement, the perfect supercell gains nothing that matters in PBEsol, so the rearrangement is the defect's own, and reaches too far for this cell.", "The study goes on without counting those runs of the defect, so none of the numbers below is settled. As the Fermi level rises through the gap, the defect's charge goes from +1 to 0, then −2, then −3. (+1/0) lies 2.94 eV above the valence-band top and 0.91 eV below the conduction-band bottom: its electron traps itself on a single Ti (one with 1 F and 4 O neighbours). That comes from the closed shell's own orbital, counted from the band edge, which avoids the self-interaction that spreads such a carrier. This level moves with that edge, so HSE06's shift is no part of its depth. (0/−2) isn't settled: it comes out 3.59 eV above the valence-band top and 0.27 eV below the conduction-band bottom, but would move towards the trapped electron's level by as much as that one is too deep, divided by its change of charge. The crossing (+1/−2) doesn't depend on that, and lies 3.38 eV above the valence-band top. (−2/−3) lies 3.81 eV above the valence-band top and 0.04 eV below the conduction-band bottom. A missing state could only deepen the donor level.", "At a charge of +1, it has 1 Ti at 1.97 Å, where O had 1 Ti at 1.79 Å, and lies 0.4 Å off the site. At a charge of −2, with one unpaired electron and 53% of the atoms' spin on one Bi, it has 1 Ti at 1.97 Å, where O had 1 Ti at 1.79 Å, and lies 0.8 Å off the site, and one Bi atom has moved 1.0 Å off its site. At a charge of −3, it has 1 Ti at 1.99 Å, where O had 1 Ti at 1.79 Å, and lies 0.5 Å off the site. At a charge of 0 the defect has the trapped electron. 84% of its orbital is on one Ti. The Ti's 4 bonds to O, of 1.79 to 2.10 Å, lengthen by between 0.04 and 0.12 Å, and its bond to F, of 1.97 Å, lengthens by 0.09 Å.", "Formation energy, not settled: −0.02 eV with the Fermi level in mid-gap (−1.95 eV at the valence-band top and 0.42 eV at the conduction-band bottom), under the conditions of growth that favour the defect most, with chemical potentials, counted from the elements at 0 K, of −3.59 eV for F and −2.25 eV for O, in equilibrium with elemental Bi, solid Bi₄Ti₃O₁₂ from the Materials Project, solid Bi₂Ti₄O₁₁ from the Materials Project and solid BiOF from the Materials Project. Where the energy is below zero, the defect would form until it had moved the Fermi level. These energies put the crystal 47 meV per atom above its competing phases of other formulas, so it is taken as level with them, which narrows the chemical potentials' range or fixes them.", "At a charge of 0 the defect can capture a hole from the valence-band top, which frees 2.94 eV. Its luminescence isn't settled, since its levels aren't, so these numbers are only for information. The atoms then move, by 2.3 amu^½ Å in mass-weighted distance, and give 0.85 eV to phonons, so the emission peaks at 2.09 eV. Of that relaxation, 0.29 eV is the correction for the cell's size, mostly for the ions' polarisation beyond it. The motion and its forces are only those within the cell. By the forces that set off that motion, the phonons' mean energy is 82 meV, and so the Huang–Rhys factor is 10. That makes the band 0.62 eV wide at half its height in the cold, and 0.65 eV at 300 K. The two states' parabolas cross 1.3 eV up, which is the classical barrier to capture without light. Any error in HSE06's gap passes into these energies.", "At a charge of −3 at least one starting structure didn't settle, or rearranged the whole cell, and is left out. That near the conduction-band bottom, and at so high a charge, (−2/−3) may not lie in the gap at all, given the error of the correction for the cell's size.", "These further numbers aren't settled. Another state at a charge of −3 isn't counted, since the whole cell rearranged. If it is counted, then by r²SCAN's own states, at +1, 0, −1, −2 and −3, without the trapped one, (+1/−3) lies 0.63 eV below the conduction-band bottom.", "The remaining notes are on the crystal's structure and ground state.", "Another structure of this formula, one from the Materials Project in space group Pna2_1, lies 29 meV per atom below the crystal.", "Without spin–orbit coupling, a wide gap in r²SCAN of an oxide of Bi is typically within about 10% of the measured edge of absorption."]}, "run_times": {"this_property": ["Our DFT code, r²SCAN single point (11 atoms, 54 k-points): 7 s on 4 vCPUs (AMD EPYC).", "Our DFT code, HSE06 single point with band energies (11 atoms, 36 k-points, bands at 4 k-points): 45 s on 16 vCPUs (AMD EPYC).", "Our DFT code, r²SCAN single point with band energies (11 atoms, 128 k-points, bands at 4 k-points): 8 s on 4 vCPUs (AMD EPYC).", "Our DFT code, r²SCAN DFPT Γ-point phonons, permittivity and Born charges with their ground state (11 atoms, 54 k-points, further k-points of its own for the field's response): 20 s on 16 vCPUs (AMD EPYC).", "pydefect, finite-size charge corrections, 28 runs: 2 to 5 s each on 4 vCPUs (AMD EPYC), summing to 81 s.", "Its runs, timed or not, include those on the perfect crystal, and any on an element, but not those behind its hull of competing phases."]}}